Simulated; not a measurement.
{"formula": "NaScSnBr6", "space_group": "P-31c", "property": "Mössbauer parameters", "of": {"nucleus": "119Sn"}, "method": {"name": "r²SCAN+rVV10", "program": "dft", "known_error": "In our tests its isomer shifts missed 27 measured ones by 0.12 mm/s on average, and its splittings were typically a quarter off, and too large for tin(II)."}, "notes": ["The parameters are for atoms at rest. Velocities are for the γ ray of 23.87 keV. The splitting has the sign of eQVzz, for the excited level's tabulated quadrupole moment Q of −132 mb (Stone, IAEA, INDC(NDS)-0833, 2021).", "The isomer shift is against CaSnO₃ or SnO₂, from the density at the nucleus by a straight line that is fitted to the measured shifts of 27 sites. How well it ranks similar crystals hasn't been tested.", "Spin–orbit coupling is left out, which can move the gradients at and beside Sn. In our tests it moved some heavy elements' by next to nothing, and Bi's in Bi₂Se₃ by over half.", "The remaining notes are on the crystal's structure and ground state.", "The gap of a halide in r²SCAN+rVV10 is typically 25 to 35% too narrow, by our tests."], "values": {"sites": {"Sn": {"isomer_shift_mm_per_s": 4.21, "quadrupole_splitting_mm_per_s": -0.03, "Vzz_1e21_V_per_m2": 0.33, "asymmetry": 0, "Vzz_axis": "along c"}}}, "structure": {"cell": {"a": 7.086, "c": 12.569}, "sites": [["Na", "2c", "1/3", "2/3", 0.25], ["Sc", "2d", "2/3", "1/3", 0.25], ["Sn", "2b", 0, 0, 0], ["Br", "12i", 0.0247, 0.3645, 0.6276]], "relaxed_in": "r²SCAN+rVV10", "starting_structure": "a calculated one from the Alexandria database"}, "ground_state": {"method": "r²SCAN+rVV10", "program": "dft", "energy_above_hull_meV_per_atom": 40, "magnetic_order": "none"}, "notes_on_the_results": {"notes": ["By Löwdin's projections, Sn's valence shell holds 1.95 s and 1.38 p electrons, of which the p orbital along the axis of Vzz holds 0.46 electrons, and the two across it 0.46 each on average. These counts move charge from anions to cations, so they compare only between sites with like neighbours, and to about 0.03 electron. In our tests an imbalance of under 0.2 electron followed the gradient poorly. In a few test crystals an s electron was worth about +3.6 mm/s of shift, and a p electron −0.4."]}, "run_times": {"this_property": ["r²SCAN+rVV10 single point with electric field gradients (18 atoms, 75 k-points): 25 s on 4 vCPUs (Intel Xeon).", "r²SCAN+rVV10 single point (18 atoms, 75 k-points): 31 s on 4 vCPUs (Intel Xeon).", "Together these used 3.7 vCPU-minutes."]}}